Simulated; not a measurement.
{"formula": "Nb5As3", "space_group": "Pnma", "property": "optical response and colour of a metal", "method": {"name": "r²SCAN", "program": "dft", "known_error": "In our tests on 21 metals, its reflectance near 633 nm missed the measured one by 4 percentage points in the median, but by 19 to 28 in copper, TiN and AuAl₂, and in an earlier test by 38 in VN."}, "notes": ["The spectrum is that of independent particles, without local fields or spin–orbit coupling. The free electrons' damping isn't calculated, but taken as 0.1 eV. The transitions between bands are smeared by 0.1 eV, and their lifetimes, which would smooth peaks and dips, are left out.", "A reflectance is a flat surface's at normal incidence, and the colour is that of its mirror reflection in daylight. They and ε are means over polarisations. The film is free-standing and has that mean ε, and the sunlight is AM1.5G. The sphere is far smaller than the wavelength, and a value for a range is a mean over photon energy.", "The lowest plasmon is taken as the first energy at which ε₁ rises through zero with an ε₂ under 2, or under 5 if that zero is sharp. The strongest peak of energy loss can lie far higher. Over 8 eV ε₁ often grazes zero, so the plasmon can be many eV wide, and another zero could have counted. Its energy hasn't been tested against measurement."], "caution": "The crystal's structure or ground state is in some doubt; see the notes after the results.", "values": {"unscreened_plasma_energy_of_free_electrons_eV": 1.92, "least_unscreened_plasma_energy_over_polarisations_eV": 1.67, "polarisation_of_plasmon_and_onset": "along b", "lowest_plasmon_eV": 20.92, "interband_onset_eV": null, "reflectance_percent": {"450 nm": 51, "550 nm": 54, "633 nm": 55, "650 nm": 56}, "permittivity_at_633_nm": {"ε1": 0.33, "ε2": 22}, "interband_ε2": {"0.5 eV": 107, "0.75 eV": 63, "1 eV": 42, "1.25 eV": 34, "1.5 eV": 29, "2 eV": 22, "3 eV": 15, "5 eV": 11}, "colour_CIELAB": {"L*": 78, "a*": 1, "b*": 3, "C*": 3}, "sunlight_absorbed_by_an_opaque_piece_percent": 41, "daylight_through_a_10_nm_film_percent": 22, "width_of_hyperbolic_range_eV": 0.0, "absorption_of_a_small_sphere_in_water_um2_per_um3": {"400 to 700 nm": 14, "700 to 1350 nm": 4.6}, "mean_interband_ε2_from_800_to_2500_nm": 50}, "structure": {"cell": {"a": 26.176, "b": 3.531, "c": 11.822}, "sites": [["Nb", "4c", 0.0015, 0.25, 0.1049], ["Nb", "4c", 0.0325, 0.25, 0.4164], ["Nb", "4c", 0.0462, 0.25, 0.6967], ["Nb", "4c", 0.1512, 0.25, 0.5542], ["Nb", "4c", 0.1767, 0.25, 0.9601], ["Nb", "4c", 0.2392, 0.25, 0.3439], ["Nb", "4c", 0.2756, 0.25, 0.6177], ["Nb", "4c", 0.3633, 0.25, 0.8525], ["Nb", "4c", 0.3766, 0.25, 0.2886], ["Nb", "4c", 0.3974, 0.25, 0.5671], ["As", "4c", 0.0726, 0.25, 0.9193], ["As", "4c", 0.1571, 0.25, 0.1918], ["As", "4c", 0.1976, 0.25, 0.7457], ["As", "4c", 0.2796, 0.25, 0.0019], ["As", "4c", 0.4236, 0.25, 0.0513], ["As", "4c", 0.4511, 0.25, 0.7487]], "relaxed_in": "r²SCAN", "starting_structure": "a measured one from the Crystallography Open Database"}, "ground_state": {"method": "r²SCAN", "program": "dft", "energy_above_hull_meV_per_atom": 4, "magnetic_order": "none"}, "notes_on_the_results": {"notes": ["The free electrons' plasma energy is 1.92 eV (1.7 along a, 2.1 along b and 1.9 along c). The plasmon is given for light polarised along b, where the crystal conducts best. That polarisation's ε₁ first rises through zero at 2.37 eV, but with an ε₂ of 18 that is too damped to count as a plasmon. The lowest zero that is sharp, or has little loss, is the plasmon at 20.92 eV.", "For light polarised along b, the ε₂ of the transitions between bands is already over 1 at 0.3 eV, the lowest energy that is looked at, so no onset is given. A clear window, in which it stays under 1 just above the plasmon, is looked for only where the plasmon lies under 5 eV.", "At 633 nm, by axis, ε is 2.8 + 22i along a, −1.2 + 22i along b and −0.61 + 23i along c. Depending on the polarisation, it reflects 54% along a, 56% along b and 56% along c, a contrast of 3 points by the unrounded values.", "The absorption of a small sphere of it in water has no strong, clear peak between 0.5 and 5 eV, but rises to 44 μm² per μm³ by 5 eV. The sphere's plasmon needs ε₁ near −3.5 and a small ε₂.", "From 3.99 eV to 5.46 eV, ε₁ is negative for one polarisation and positive for another, and that is the widest of several such stretches. But to count as hyperbolic it has to be larger in size than ε₂ in both, and no such range is 0.05 eV wide. Within that stretch it comes nearest at 5.12 eV, where ε is 1.3 + 11i along a, −0.39 + 10i along b and 0.30 + 10i along c.", "The remaining notes are on the crystal's structure and ground state.", "Learned potentials relaxed some other structures of this formula and put them higher, and DFT didn't calculate them, so one may still be lower."]}, "run_times": {"this_property": ["r²SCAN single point with independent-particle optics (64 atoms, 60 k-points, 30-point k-mesh for the optics, 964 bands, k·p interpolation between the k-points): 7.4 min on 16 vCPUs (AMD EPYC)."]}}